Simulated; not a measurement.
{"formula": "GdAsTe", "space_group": "Pnma", "property": "effective masses", "method": {"name": "r²SCAN+rVV10 without spin–orbit coupling or phonons, as the bare bands' conductivity masses, averaged over each edge's carriers at 300 K", "program": "The DFT code and BoltzTraP2 26.3.1", "known_error": "We have no test on magnets, whose masses depend strongly on the functional."}, "notes": ["A carrier's mass is the harmonic mean over directions.", "The distance to the next band is the least at one k-point, among the states within 0.1 eV of the edge.", "Spin–orbit coupling on its heavy atoms can change the masses markedly.", "The moments are held in their order, which a real crystal may have lost at 300 K. Another order, even of nearly the same energy, can halve or double a heavy mass.", "Coordinates of k are in the reciprocal axes of the conventional cell.", "The remaining notes are on the crystal's structure and ground state.", "r²SCAN+rVV10 can choose the wrong magnetic order, or give one to a crystal that really has none."], "caution": "The crystal's structure or ground state is in some doubt; see the notes after the results.", "structure": {"cell": {"a": 7.58, "b": 4.061, "c": 9.965}, "sites": [["Gd", "4c", 0.2296, 0.25, 0.1582], ["As", "4c", 0.0948, 0.25, 0.4609], ["Te", "4c", 0.0862, 0.25, 0.8511]], "relaxed_in": "r²SCAN+rVV10", "starting_structure": "a measured one from the Crystallography Open Database"}, "values": {"electron_mass_mₑ": 0.25, "electron_masses_by_direction_mₑ": {"along b": 0.21, "along c": 0.25, "along a": 0.3}, "electron_density_of_states_mass_mₑ": 0.36, "effective_density_of_conduction_states_at_300_K_per_cm3": 5.4e+18, "conduction_bottom_at": "near k = (0.5, 0, 0.46)", "distance_to_the_next_conduction_band_of_its_spin_eV": 0.0, "hole_mass_mₑ": 0.4, "hole_masses_by_direction_mₑ": {"along a": 0.26, "along b": 0.36, "along c": 1.1}, "hole_density_of_states_mass_mₑ": 1.2, "effective_density_of_valence_states_at_300_K_per_cm3": 3.4e+19, "valence_top_at": "near k = (0.31, 0, 0.04)", "distance_to_the_next_valence_band_of_its_spin_eV": 0.0}, "ground_state": {"method": "r²SCAN+rVV10", "program": "dft", "energy_above_hull_meV_per_atom": 0, "magnetic_order": "antiferromagnetic"}, "notes_on_the_results": {"notes": ["The remaining notes are on the crystal's structure and ground state.", "In r²SCAN+rVV10, a gap as narrow as this crystal's is often half the real one, or less."]}, "run_times": {"this_property": ["r²SCAN+rVV10 single point with band energies, 7 runs (12 atoms, 120 k-points, spin-polarised): from 28 s (bands at 1 k-point) to 96 s (bands at 320 k-points) on 16 vCPUs (AMD EPYC), summing to 7.5 min.", "BoltzTraP2, band interpolation and Boltzmann transport (12 atoms, 8 bands, 626 irreducible k-points): 13 s on 4 vCPUs (AMD EPYC).", "Together these used 2.0 vCPU-hours."]}}